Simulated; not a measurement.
{"formula": "C10H17N3O5", "space_group": "P-1", "property": "relaxed structure and formation energy", "method": {"name": "r²SCAN+rVV10", "program": "dft", "known_error": "On molecular and organic crystals with hydrogen in our tests, none with a Hubbard U, it put 14 formation energies 0.1 eV per atom below their measured enthalpies, and made volumes 5% too small, on average. Its competing phases and elements may have used any of our builds. Put on one zero, their energies agreed within 0.13 meV per atom in nine of ten, but about one magnetic run in fifty ended in another state."}, "notes": ["The hull is built from a list of measured and predicted phases of these elements, in the same method. Most of those were relaxed by a learned potential and then loosely by DFT, which in a few left the potential's cell as it was.", "The formation energy leaves out zero-point energy, which matters with so much hydrogen, and in our tests those of compounds rich in N–H bonds lay 0.06 to 0.19 eV per atom below their measured enthalpies.", "The cohesive energy is relative to free atoms, and not to free molecules.", "An organic compound can lie far above the hull and still keep, since its bonds change only over high barriers.", "The groups are judged by their atoms' distances, and leave out bonds to metals.", "A label such as C1 counts that element's sites, in the structure's order.", "The formation energy is relative to graphite, H₂ molecules, O₂ molecules and N₂ molecules.", "Our list of phases has no other structure of this formula, so none was compared.", "In a crystal of molecules, the gap in r²SCAN+rVV10 was typically 35 to 45% narrower than by G₀W₀ in our tests."], "structure": {"cell": {"a": 7.349, "b": 8.458, "c": 10.646, "alpha": 109.74, "beta": 102.66, "gamma": 100.32}, "sites": [["C", "2i", 0.0307, 0.2141, 0.0029], ["C", "2i", 0.0496, 0.7862, 0.2602], ["C", "2i", 0.086, 0.1296, 0.7794], ["C", "2i", 0.0883, 0.7863, 0.4054], ["C", "2i", 0.1256, 0.1295, 0.9125], ["C", "2i", 0.1437, 0.7099, 0.1645], ["C", "2i", 0.3029, 0.6277, 0.2038], ["C", "2i", 0.3745, 0.7336, 0.8196], ["C", "2i", 0.4395, 0.1353, 0.3102], ["C", "2i", 0.4404, 0.6992, 0.6899], ["H", "2i", 0.0386, 0.3383, 0.4221], ["H", "2i", 0.0606, 0.2202, 0.1092], ["H", "2i", 0.1439, 0.4379, 0.3451], ["H", "2i", 0.1559, 0.0638, 0.7052], ["H", "2i", 0.2273, 0.0631, 0.946], ["H", "2i", 0.1899, 0.4823, 0.7403], ["H", "2i", 0.2431, 0.5933, 0.9165], ["H", "2i", 0.258, 0.7973, 0.8144], ["H", "2i", 0.2737, 0.2481, 0.4247], ["H", "2i", 0.3138, 0.071, 0.4553], ["H", "2i", 0.3081, 0.0759, 0.2204], ["H", "2i", 0.3129, 0.641, 0.5968], ["H", "2i", 0.4094, 0.5068, 0.8488], ["H", "2i", 0.4734, 0.3947, 0.3157], ["H", "2i", 0.4778, 0.9595, 0.6902], ["H", "2i", 0.4927, 0.2594, 0.527], ["H", "2i", 0.4938, 0.8145, 0.9148], ["O", "2i", 0.0217, 0.3361, 0.5814], ["O", "2i", 0.0887, 0.3221, 0.3414], ["O", "2i", 0.2161, 0.913, 0.5029], ["O", "2i", 0.321, 0.6045, 0.3169], ["O", "2i", 0.4042, 0.5918, 0.1236], ["N", "2i", 0.1029, 0.7098, 0.0356], ["N", "2i", 0.2989, 0.567, 0.8322], ["N", "2i", 0.3769, 0.1808, 0.4383]], "relaxed_in": "r²SCAN+rVV10", "before_relaxation": {"source": "a measured one from the Crystallography Open Database", "space_group": "P-1", "cell": {"a": 7.427, "b": 8.618, "c": 10.731, "alpha": 109.99, "beta": 102.22, "gamma": 100.88}, "sites": [["C", "2i", 0.0262, 0.2143, 0.0025], ["C", "2i", 0.0522, 0.7875, 0.2587], ["C", "2i", 0.0812, 0.1303, 0.7802], ["C", "2i", 0.0893, 0.7885, 0.4035], ["C", "2i", 0.1199, 0.1309, 0.9124], ["C", "2i", 0.1454, 0.7121, 0.1634], ["C", "2i", 0.3021, 0.6303, 0.2017], ["C", "2i", 0.3808, 0.7263, 0.8189], ["C", "2i", 0.4439, 0.1413, 0.3135], ["C", "2i", 0.446, 0.6931, 0.6897], ["H", "2i", 0.0514, 0.34, 0.4139], ["H", "2i", 0.0575, 0.2183, 0.0943], ["H", "2i", 0.1245, 0.4204, 0.3448], ["H", "2i", 0.1443, 0.0751, 0.7171], ["H", "2i", 0.2092, 0.0751, 0.9412], ["H", "2i", 0.2102, 0.4901, 0.7555], ["H", "2i", 0.2658, 0.584, 0.9088], ["H", "2i", 0.2777, 0.7838, 0.8131], ["H", "2i", 0.2909, 0.2425, 0.4341], ["H", "2i", 0.3267, 0.0846, 0.4484], ["H", "2i", 0.331, 0.0806, 0.2295], ["H", "2i", 0.3323, 0.6345, 0.6063], ["H", "2i", 0.4052, 0.5124, 0.8428], ["H", "2i", 0.4709, 0.3846, 0.3133], ["H", "2i", 0.4725, 0.9355, 0.6859], ["H", "2i", 0.4825, 0.2498, 0.5167], ["H", "2i", 0.4898, 0.8039, 0.902], ["O", "2i", 0.02, 0.3334, 0.5847], ["O", "2i", 0.0902, 0.3247, 0.3457], ["O", "2i", 0.2146, 0.9144, 0.5003], ["O", "2i", 0.3221, 0.6103, 0.3142], ["O", "2i", 0.3986, 0.5916, 0.1197], ["N", "2i", 0.1061, 0.7109, 0.0348], ["N", "2i", 0.3085, 0.5624, 0.8328], ["N", "2i", 0.3797, 0.1836, 0.4405]]}}, "values": {"formation_energy_eV_per_atom": -0.444, "energy_above_hull_meV_per_atom": 125, "cohesive_energy_eV_per_atom": 4.6, "band_gap_eV": 3.5, "gap_is_direct": true, "least_direct_gap_eV": 3.5, "density_g_per_cm3": 1.47, "volume_Å3_per_atom": 8.34, "magnetic_order": "none", "covalent_groups_of_non_metals_per_formula_unit": {"C7H3NO4": 1, "C3H12N2": 1, "H2O": 1}, "dimensions_of_bonding": 0, "is_polar": false, "nearest_neighbours_Å": {"H–O": 0.97, "H–N": 1.04, "C–H": 1.08, "C–O": 1.25, "C–N": 1.33, "C–C": 1.38}, "neighbours": {"C1": "1 H at 1.09 Å, 1 N at 1.33 Å and 1 C at 1.39 Å (N–C–C 122°)", "C2": "3 C (2 at 1.40 and 1 at 1.51 Å)", "C3 and C5": "1 H at 1.08 to 1.09 Å and 2 C at 1.38 to 1.40 Å (C–C–C 119°)", "C4 and C7": "2 O at 1.25 to 1.27 Å (126 to 127° apart) and 1 C at 1.51 to 1.52 Å", "C6": "1 N at 1.34 Å and 2 C at 1.40 and 1.52 Å", "C8 and C9": "2 H at 1.09 Å (109° apart), 1 N at 1.48 Å and 1 C at 1.52 Å (N–C–C 109 to 110°)", "C10": "2 H at 1.10 Å (108° apart) and 2 C at 1.52 Å (C–C–C 112°)", "H1": "1 O at 0.98 Å, facing 1 O at 1.73 Å (O–H···O 159°)", "H2, H4, H5, H8, H11, H12, H14, H15 and H17": "1 C at 1.08 to 1.10 Å", "H3": "1 O at 0.97 Å, facing 1 O at 1.89 Å (O–H···O 154°)", "H6, H10 and H13": "1 N at 1.04 to 1.05 Å, facing 1 O at 1.68 to 1.75 Å (N–H···O 173 to 179°)", "H7": "1 N at 1.04 Å, facing 1 N at 1.93 Å (N–H···N 155°)", "H9 and H16": "1 N at 1.04 Å, facing 1 O at 1.76 to 1.78 Å (N–H···O 161 to 177°)", "O1, O3, O4 and O5": "1 C at 1.25 to 1.27 Å", "O2": "2 H at 0.97 and 0.98 Å (107° apart)", "N1": "2 C at 1.33 and 1.34 Å (119° apart)", "N2 and N3": "3 H at 1.04 to 1.05 Å and 1 C at 1.48 Å"}, "lowest_mixture_of_other_formulas": [{"formula": "NH3·H2O", "space_group": "Pbca", "share_of_atoms": 0.4, "formation_energy_eV_per_atom": -0.675}, {"formula": "C", "share_of_atoms": 0.271}, {"formula": "(NH4)2CO3·H2O", "space_group": "Pnma", "share_of_atoms": 0.243, "formation_energy_eV_per_atom": -0.855, "structure_is_from": "OQMD"}, {"formula": "H2O", "space_group": "R-3", "share_of_atoms": 0.086, "formation_energy_eV_per_atom": -1.067, "structure_is_from": "the Materials Project"}], "energy_above_that_mixture_meV_per_atom": 125}, "measured": ["Measured at 100 K: a = 7.427 Å, b = 8.618 Å, c = 10.731 Å, α = 109.99°, β = 102.22° and γ = 100.88° (Manteghi et al., Acta Crystallographica E, 2007; COD 2213828). The relaxed volume is 3.4% smaller. In the measured cell, the relaxed fractional coordinates put every atom but H within 0.09 Å of its measured place, and every H within 0.22 Å. A measured place of H is often rough, above all where it was found with X-rays, which hardly see H and put it too near the atom that it is bonded to."], "notes_on_the_results": {"notes": ["DFT reaches this structure both by itself and after a learned potential has taken the relaxation's first steps. No distortion of lower symmetry was looked for, except any that an order of spins or orbitals brings, so the crystal may be unstable against one.", "The strongest bonds, judged by their lengths, form separate C₃H₁₂N₂, C₇H₃O₄N and H₂O groups, and the shortest contact between those is H–O at 1.68 Å. Between atoms other than H it is O–O at 2.67 Å.", "No moments survive from a start with parallel spins.", "The band gap is direct, at the zone-boundary point k = (0.5, −0.5, 0.5). The valence bands are as high at the zone-boundary point k = (0, 0, 0.5), to within 0.01 eV. Here k is in the reciprocal axes of the conventional cell."]}, "run_times": {"relaxation_and_ground_state": ["The learned potential PET-MAD, first guess at the structure, which DFT may not use (70 atoms): 54 s on 4 vCPUs (AMD EPYC).", "r²SCAN+rVV10 single point, 2 runs (70 atoms, 18 k-points, spin-polarised): 15 to 27 s each on 16 vCPUs (Intel Xeon).", "r²SCAN+rVV10 relaxation, 4 runs (70 atoms): from 18 s (80 k-points, 2 steps) to 67 s (18 k-points, 13 steps) on 16 vCPUs, summing to 2.6 min.", "r²SCAN+rVV10 single point with band energies, 2 runs (70 atoms, 18 k-points): 13 s (bands at 60 k-points) and 18 s (bands at 83 k-points) on 16 vCPUs (AMD EPYC).", "Together these used 65 vCPU-minutes."]}}